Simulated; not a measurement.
{"formula": "Tl2U3MoO12", "space_group": "C2/m", "property": "Bader charges", "method": {"name": "r²SCAN+U (U = 1 eV on uranium and 2.7 eV on Mo), with Bader's analysis of the density", "program": "our DFT code", "known_error": "In our tests on over 100 crystals, our DFT code's and VASP's mean charges of an element differed by 0.01 e in the median, and by about 0.3 e at most, in perchlorates, where our DFT code's match a calculation with all the electrons."}, "notes": ["A Bader charge is not an oxidation state: in a salt it's usually smaller, and in an alloy it also counts how the atoms share the space.", "Our own script averages the atoms' charges, and gives any maximum of the density on a bond between two like atoms of a non-metal or metalloid to those atoms.", "The values leave out spin–orbit coupling.", "The remaining notes are on the crystal's structure and ground state.", "The gap in r²SCAN+U may be too narrow, but a U on Mo or W can also open a gap in a crystal that is really a metal.", "r²SCAN+U can choose the wrong magnetic order, or give one to a crystal that really has none.", "With a U, an order of the d orbitals can distort a crystal far more than it really does."], "values": {"mean_charges_e": {"Tl": 0.84, "U": 3.06, "Mo": 2.47, "O": -1.11}, "mean_basin_volumes_Å3": {"Tl": 36.3, "U": 14.4, "Mo": 10.5, "O": 16.1}}, "structure": {"cell": {"a": 12.995, "b": 7.946, "c": 7.641, "beta": 122.46}, "sites": [["Tl", "4i", 0.3137, 0, 0.9677], ["U", "2a", 0, 0, 0], ["U", "4f", 0.25, 0.25, 0.5], ["Mo", "2c", 0, 0, 0.5], ["O", "4i", 0.0605, 0, 0.8132], ["O", "4i", 0.3153, 0, 0.574], ["O", "8j", 0.1262, 0.1741, 0.5693], ["O", "8j", 0.1306, 0.1912, 0.1858]], "relaxed_in": "r²SCAN+U (U = 1 eV on uranium and 2.7 eV on Mo)", "starting_structure": "a calculated one from the Alexandria database"}, "ground_state": {"method": "r²SCAN+U", "program": "our DFT code", "energy_above_hull_meV_per_atom": 98, "magnetic_order": "ferromagnetic"}, "notes_on_the_results": {"notes": ["The basins leave out 4% of the cell, where the density is under 0.001 electrons per bohr³.", "The remaining notes are on the crystal's structure and ground state.", "The crystal's relaxation began in space group R-3m with 18 atoms in the primitive cell, and didn't keep that symmetry."]}, "run_times": {"this_property": ["Our DFT code, r²SCAN+U single point with Bader charges (18 atoms, 120 k-points, spin-polarised): 67 s on 16 vCPUs (Intel Xeon)."]}}